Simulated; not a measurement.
{"material": "HfO2 with Ba on 3.12% of the cation sites and compensating vacancies on 1.56% of the O sites, as a (111) film at +2% biaxial strain", "wanted": "its permittivity, stiffness and piezoelectric constants", "series": ["Fluorite oxides with 1 Ba on cation sites and 1 anion vacancy, in a cell of 32 formula units, as a (111) film at +2% strain: the host changes", "HfO2 with 1 X on cation sites and 1 anion vacancy, in a cell of 32 formula units, as a (111) film at +2% strain: the element X changes", "HfO2 with 1 Ba on cation sites and 1 anion vacancy, in a cell of 32 formula units, as a (111) film: the strain changes", "HfO2 with n Ba on cation sites and n anion vacancies, in a cell of 32 formula units, as a (111) film at +2% strain: the number n changes"], "method": "Plane-wave PAW DFT in our DFT code, at 0 K, in a neutral periodic cell of 32 formula units, Hf31BaO63, with a smooth cutoff centred at 570 eV (510 in HSE06). Structures were searched with the learned potential PET-MAD, and relaxed on the forces of r²SCAN+rVV10. The cations are in one fixed quasi-random arrangement. Vacancies and guest anions are on the lowest sites that a search of each stress-free phase found. The search for the tetragonal phase leans against forms in which Hf and Zr lose their eighth bond, so such a form can lie lower. The film is a bulk cell with no surfaces, whose plane is held at this strain from the same composition's stress-free polar phase (positive is tensile). It can stretch and shear out of that plane. The other phases are clamped to that plane, each in the lowest of the orientations that fit it best. One that wasn't found may last in an orientation that fits less well. Values in r²SCAN, PBEsol and LDA are each relaxed again in that functional, on its own lattice. Gaps are between the last filled and the first empty level on four k-points that include Γ, after a search for lower electronic states, and HSE06's are on the r²SCAN+rVV10 structures. Optical permittivities and Born charges are by perturbation theory, on k-points that our DFT code refines. The ions' harmonic response, the stiffness and the Berry phases are by finite differences on the k-point (¼, ¼, ¼).", "definitions": "Permittivities are relative and at fixed strain, stiffnesses are at fixed field, and piezoelectric constants are the proper ones. All are those of one domain, with no part from moving walls, hopping defects or a change of phase. Axes 1, 2 and 3 are x, y and z, which lie along or near each cell's a, b and c. In the polar phase a is the long axis, and c points along the polarisation as counted from the fluorite structure. The tetragonal phase has a cell like the fluorite's, and its fourfold axis is that of its largest shift, which is usually a. d33f is along the normal of the film, with the plane across it clamped. A mean is a third of the trace. Stiffnesses are the slopes of the stress in the strained state, and C13 is that of σ3. The effective polar frequency is that at which one vibration with all the Born charges' strength would give the ions' part of the permittivity. The shifts are means along axis 3, for a field or a strain along it, and linearity is tested only there. Coordinations are Hoppe's effective ones.", "known_errors": ["Mean errors of r²SCAN+rVV10 against measurements at room temperature, with marks that were set beforehand: monoclinic and polar fluorites' static permittivity, 17% on 4 values (mark 25%); bulk yttria-stabilised zirconia's static permittivity, 21% on 4 values (mark 20%) and 44% on 1 change with doping, which misses; doped tetragonal and cubic films' static permittivity, 41% on 6 values (mark 25%), which misses; yttria-stabilised zirconia's optical permittivity, 9% on 1 value (mark 10%).", "For HfO2 and its alloys alone, the sizes were off by these amounts: static permittivity −31 to +145% (8 values).", "For ZrO2 and its alloys alone, the sizes were off by these amounts: static permittivity −11 to +27% (6 values); optical permittivity +9% (1 value).", "Laboratories differ by up to about half on these permittivities. Stiffnesses, piezoelectric constants, strained films and uncompensated vacancies weren't checked against measurements.", "Against denser k-meshes, in one or two doped cells, the semilocal permittivities, stiffnesses and e33 moved by 0.2% at most, and the shears' e by under 2%, but the one k-point splits tetragonal HfO2's two equal principal values by up to 6%.", "In 16 polar cells VASP, along our DFT code's patterns of shifts, differed on average by 2.9% in the ions' part of ε33, 3.7% in e33 and 0.6% in C33.", "In 3 doped hafnias, the standard deviation between two or three quasi-random arrangements was 0 to 2% in the monoclinic phase's mean static permittivity, 1 to 5% in the polar one's, 18 to 39% in the tetragonal one's and 7 to 43% in e33.", "In 5 doped zirconias, the standard deviation between two or three quasi-random arrangements was 0 to 1% in the monoclinic phase's mean static permittivity, 1 to 10% in the polar one's, 2 to 7% in the tetragonal one's and 3 to 32% in e33."], "doubts": ["Some of these results are doubtful; see the notes after them."], "phases": {"polar orthorhombic (Pca2₁)": {"mean_static_permittivity": {"r²SCAN+rVV10": 23.5, "r²SCAN": 24.8, "PBEsol": 25.1, "LDA": 23.3}, "static_permittivity_normal_to_the_film": {"r²SCAN+rVV10": 21.7, "r²SCAN": 22.7, "PBEsol": 23.1, "LDA": 21.8}, "static_permittivity_11_22_33": {"r²SCAN+rVV10": [20.5, 24.9, 25.1], "r²SCAN": [21.1, 26.4, 27.0], "PBEsol": [22.0, 27.0, 26.3], "LDA": [20.8, 25.1, 24.1]}, "mean_optical_permittivity": {"r²SCAN+rVV10": 4.69, "r²SCAN": 4.66, "PBEsol": 5.1, "LDA": 5.12}, "e33_C_per_m2": {"r²SCAN+rVV10": -1.45, "r²SCAN": -1.67, "PBEsol": -1.4, "LDA": -1.35}, "e31_C_per_m2": {"r²SCAN+rVV10": -2.53, "r²SCAN": -3.41, "PBEsol": -2.48, "LDA": -1.81}, "e32_C_per_m2": {"r²SCAN+rVV10": -1.79, "r²SCAN": -2.02, "PBEsol": -1.75, "LDA": -1.58}, "e15_C_per_m2": {"r²SCAN+rVV10": -0.49, "r²SCAN": -0.65, "PBEsol": -0.5, "LDA": -0.33}, "e24_C_per_m2": {"r²SCAN+rVV10": 0.48, "r²SCAN": 0.38, "PBEsol": 0.51, "LDA": 0.6}, "d33f_pm_per_V": {"r²SCAN+rVV10": -1.61, "r²SCAN": -2.4, "PBEsol": -1.5, "LDA": -0.92}, "C11_C22_C33_GPa": {"r²SCAN+rVV10": [301, 362, 367], "r²SCAN": [237, 354, 357], "PBEsol": [288, 346, 350], "LDA": [345, 367, 370]}, "C23_C13_C12_GPa": {"r²SCAN+rVV10": [109, 77, 104], "r²SCAN": [102, 50, 79], "PBEsol": [106, 78, 102], "LDA": [117, 102, 127]}, "C44_C55_C66_GPa": {"r²SCAN+rVV10": [87, 71, 109], "r²SCAN": [84, 60, 102], "PBEsol": [80, 65, 102], "LDA": [86, 78, 113]}, "gap_eV": {"r²SCAN+rVV10": 4.52, "r²SCAN": 4.54, "PBEsol": 3.96, "LDA": 3.95, "HSE06": 5.61}, "lattice_constants_A": {"r²SCAN+rVV10": [5.301, 5.062, 5.101], "r²SCAN": [5.32, 5.075, 5.118], "PBEsol": [5.296, 5.063, 5.099], "LDA": [5.246, 5.022, 5.053]}, "what_explains_them_in_r²SCAN+rVV10": {"angles_deg": [91.5, 91.4, 91.3], "volume_per_cation_site_A3": 34.19, "density_g_per_cm3": 10.135, "by_element": {"Ba": {"coordination": 7.0, "bond_A": 2.605, "bader_charge_e": 1.53, "mean_born_charge_e": 2.84, "shift_against_O_pm_per_MV_per_cm": 0.63, "shift_against_O_pm_per_percent_of_strain": -2.12}, "Hf": {"coordination": 6.5, "bond_A": 2.137, "bader_charge_e": 2.73, "mean_born_charge_e": 5.18, "shift_against_O_pm_per_MV_per_cm": 0.86, "shift_against_O_pm_per_percent_of_strain": -1.05}, "O": {"coordination": 3.3, "bond_A": 2.137, "bader_charge_e": -1.37, "mean_born_charge_e": -2.59}}, "mean_stress_in_the_plane_GPa": 6.4, "anions'_mean_polar_shift_A": 0.268, "vacancies'_and_guest_anions'_sites": [{"what": "anion vacancy", "bonded_sites": ["Ba", "Hf", "Hf"], "nearest_dopant_A": 2.0}], "effective_polar_frequency_per_cm": 282, "ions'_part_of_the_permittivity_33": {"linear": 20.4, "between fields of ±1 MV/cm": 20.4}, "with_the_ions_clamped": {"e33_C_per_m2": 0.57, "C33_GPa": 421}, "ions'_part_of_e33_C_per_m2": {"linear": -2.02, "between strains of ±0.5%": -2.03}}}, "tetragonal (P4₂/nmc)": {"orientation": "It has its fourfold axis at about 55° to the film's normal.", "mean_static_permittivity": {"r²SCAN+rVV10": 36.8}, "static_permittivity_normal_to_the_film": {"r²SCAN+rVV10": 26.1}, "static_permittivity's_principal_values": {"r²SCAN+rVV10": [25.5, 32.3, 52.5]}, "mean_optical_permittivity": {"r²SCAN+rVV10": 4.74}, "gap_eV": {"r²SCAN+rVV10": 4.71, "HSE06": 5.89}, "lattice_constants_A": {"r²SCAN+rVV10": [5.126, 5.123, 5.159]}, "share_of_Hf_and_Zr_with_eight_bonds_of_those_that_vacancies_allow": {"r²SCAN+rVV10": 0.44}, "no_value": {"r²SCAN": "It distorted past our own limits for counting it as that phase. It ended 0.43 Å rms from the pure tetragonal phase, with 7 atoms over 0.7 Å from its sites, and 22% of the way to the antipolar phase.", "PBEsol": "It distorted past our own limits for counting it as that phase. It ended 0.46 Å rms from the pure tetragonal phase, with 13 atoms over 0.7 Å from its sites, and 28% of the way to the polar phase.", "LDA": "It distorted past our own limits for counting it as that phase. It ended 0.45 Å rms from the pure tetragonal phase, with 13 atoms over 0.7 Å from its sites, and 28% of the way to the polar phase."}, "what_explains_them_in_r²SCAN+rVV10": {"angles_deg": [90.1, 92.8, 92.6], "volume_per_cation_site_A3": 33.8, "density_g_per_cm3": 10.254, "by_element": {"Ba": {"coordination": 8.4, "bond_A": 2.645, "bader_charge_e": 1.54, "mean_born_charge_e": 2.78, "shift_against_O_pm_per_MV_per_cm": 1.2}, "Hf": {"coordination": 6.7, "bond_A": 2.145, "bader_charge_e": 2.73, "mean_born_charge_e": 5.22, "shift_against_O_pm_per_MV_per_cm": 1.33}, "O": {"coordination": 3.4, "bond_A": 2.149, "bader_charge_e": -1.37, "mean_born_charge_e": -2.61}}, "mean_stress_in_the_plane_GPa": 5.0, "anions'_mean_tetragonal_shift_along_a_b_c_A": [0.04, 0.15, 0.18], "vacancies'_and_guest_anions'_sites": [{"what": "anion vacancy", "bonded_sites": ["Ba", "Hf", "Hf", "Hf"], "nearest_dopant_A": 2.1}], "effective_polar_frequency_per_cm": 217, "ions'_part_of_the_permittivity_33": {"linear": 23.7, "between fields of ±1 MV/cm": 32.8}}}, "monoclinic (P2₁/c)": {"orientation": "It has its long axis (when stress-free) at about 55° to the film's normal, its twofold axis at about 55° to the film's normal and the normal within its obtuse angle.", "mean_static_permittivity": {"r²SCAN+rVV10": 18.5, "r²SCAN": 18.9, "PBEsol": 19.4, "LDA": 18.6}, "static_permittivity_normal_to_the_film": {"r²SCAN+rVV10": 19.7, "r²SCAN": 20.1, "PBEsol": 20.6, "LDA": 19.6}, "static_permittivity's_principal_values": {"r²SCAN+rVV10": [15.6, 19.7, 20.2], "r²SCAN": [15.6, 20.3, 20.7], "PBEsol": [16.1, 20.9, 21.3], "LDA": [15.6, 19.8, 20.3]}, "mean_optical_permittivity": {"r²SCAN+rVV10": 4.7, "r²SCAN": 4.66, "PBEsol": 5.09, "LDA": 5.12}, "gap_eV": {"r²SCAN+rVV10": 4.51, "r²SCAN": 4.54, "PBEsol": 3.91, "LDA": 3.9, "HSE06": 5.59}, "lattice_constants_A": {"r²SCAN+rVV10": [5.119, 5.31, 4.946], "r²SCAN": [5.142, 5.32, 4.961], "PBEsol": [5.118, 5.311, 4.942], "LDA": [5.067, 5.271, 4.898]}, "what_explains_them_in_r²SCAN+rVV10": {"angles_deg": [90.3, 95.4, 90.5], "volume_per_cation_site_A3": 33.46, "density_g_per_cm3": 10.358, "by_element": {"Ba": {"coordination": 6.3, "bond_A": 2.573, "bader_charge_e": 1.52, "mean_born_charge_e": 2.9, "shift_against_O_pm_per_MV_per_cm": 0.61}, "Hf": {"coordination": 6.6, "bond_A": 2.122, "bader_charge_e": 2.71, "mean_born_charge_e": 5.14, "shift_against_O_pm_per_MV_per_cm": 0.52}, "O": {"coordination": 3.3, "bond_A": 2.12, "bader_charge_e": -1.36, "mean_born_charge_e": -2.58}}, "mean_stress_in_the_plane_GPa": -2.5, "vacancies'_and_guest_anions'_sites": [{"what": "anion vacancy", "bonded_sites": ["Ba", "Hf", "Hf"], "nearest_dopant_A": 2.0}], "effective_polar_frequency_per_cm": 333, "ions'_part_of_the_permittivity_33": {"linear": 14.4, "between fields of ±1 MV/cm": 14.4}}}}, "changes": {"from": "HfO2 with Ba on 3.12% of the cation sites and compensating vacancies on 1.56% of the O sites, as a (111) film at 0% biaxial strain", "the polar phase's static permittivity normal to the film": {"r²SCAN+rVV10": 0.3, "r²SCAN": 0.5, "PBEsol": 0.3, "LDA": 0.3, "methods_agree_on_the_sign": "yes"}, "the polar phase's e33, in C/m²": {"r²SCAN+rVV10": -0.01, "r²SCAN": -0.36, "PBEsol": -0.03, "LDA": 0.2, "methods_agree_on_the_sign": "no"}, "the polar phase's d33 with its plane clamped, in pm/V": {"r²SCAN+rVV10": 0.66, "r²SCAN": 0.23, "PBEsol": 0.79, "LDA": 1.0, "methods_agree_on_the_sign": "yes"}, "the tetragonal phase's static permittivity normal to the film, with its fourfold axis at about 55° to the film's normal": {"r²SCAN+rVV10": -2.3, "methods_agree_on_the_sign": "only one method", "note": "In at least one method the other case's tetragonal cell is far from its pure phase."}}, "r²SCAN+rVV10_structure_of_the_polar_phase": {"cell_A": [[10.601, -0.117, -0.142], [-0.115, 10.122, -0.142], [-0.115, -0.117, 10.202]], "fractional_positions": {"Ba": "0.0093 0.0295 0.0140", "Hf": "0.9801 0.9879 0.5010; 0.0129 0.7603 0.7539; 0.0145 0.7542 0.2464; 0.9798 0.4842 0.9959; 0.9797 0.4958 0.5042; 0.0161 0.2614 0.7395; 0.0070 0.2685 0.2695; 0.7679 0.9900 0.7498; 0.7634 0.9908 0.2517; 0.7401 0.7613 0.0014; 0.7329 0.7583 0.5007; 0.7639 0.4914 0.7508; 0.7649 0.4948 0.2483; 0.7265 0.2560 0.9995; 0.7287 0.2540 0.4991; 0.4859 0.9846 0.9990; 0.4808 0.9862 0.5012; 0.5173 0.7558 0.7488; 0.5147 0.7560 0.2479; 0.4883 0.4925 0.9988; 0.4819 0.4891 0.4975; 0.5150 0.2550 0.7459; 0.5126 0.2558 0.2488; 0.2652 0.9858 0.7535; 0.2650 0.9889 0.2552; 0.2371 0.7521 0.9992; 0.2299 0.7568 0.5008; 0.2677 0.4960 0.7454; 0.2642 0.4907 0.2465; 0.2523 0.2629 0.9877; 0.2346 0.2539 0.4980", "O": "0.8621 0.8535 0.8703; 0.8829 0.8553 0.6254; 0.8607 0.8574 0.3793; 0.8761 0.8439 0.1347; 0.9324 0.5887 0.8244; 0.8154 0.5920 0.5732; 0.9309 0.5902 0.3263; 0.8158 0.5851 0.0696; 0.8593 0.3526 0.8746; 0.8829 0.3588 0.6241; 0.8603 0.3564 0.3763; 0.8894 0.3520 0.1266; 0.9263 0.0988 0.7890; 0.8103 0.0859 0.5567; 0.9336 0.0898 0.3142; 0.7948 0.0990 0.0823; 0.6150 0.8923 0.8773; 0.6320 0.8921 0.6250; 0.6104 0.8910 0.3762; 0.6323 0.8932 0.1251; 0.6809 0.6561 0.8205; 0.5665 0.6570 0.5706; 0.6805 0.6567 0.3211; 0.5699 0.6585 0.0731; 0.6119 0.3928 0.8736; 0.6331 0.3913 0.6246; 0.6111 0.3928 0.3752; 0.6348 0.3917 0.1251; 0.6758 0.1546 0.8213; 0.5649 0.1562 0.5718; 0.6758 0.1576 0.3212; 0.5520 0.1608 0.0696; 0.3687 0.8523 0.8760; 0.3823 0.8565 0.6277; 0.3612 0.8533 0.3767; 0.3891 0.8596 0.1260; 0.4334 0.5932 0.8245; 0.3177 0.5924 0.5726; 0.4299 0.5888 0.3200; 0.3176 0.5850 0.0714; 0.3675 0.3593 0.8668; 0.3854 0.3555 0.6199; 0.3584 0.3553 0.3692; 0.3889 0.3588 0.1205; 0.4256 0.0950 0.8286; 0.3148 0.0900 0.5729; 0.4292 0.0915 0.3254; 0.2911 0.0893 0.0735; 0.1295 0.8803 0.8709; 0.1299 0.8963 0.6244; 0.1105 0.8903 0.3776; 0.1486 0.8670 0.1376; 0.1792 0.6491 0.8233; 0.0674 0.6592 0.5769; 0.1816 0.6514 0.3273; 0.0730 0.6395 0.0796; 0.1163 0.3886 0.8790; 0.1362 0.3930 0.6244; 0.1123 0.3987 0.3796; 0.1339 0.3488 0.1256; 0.1747 0.1519 0.8266; 0.0650 0.1639 0.5612; 0.1745 0.1551 0.3183"}}, "notes_on_the_results": {"doubts": ["In r²SCAN+rVV10 the tetragonal cell has distorted with the cell's own period, and only 44% of the Hf and Zr that could have eight bonds keep them. That can halve its permittivity.", "The tetragonal phase's ions don't respond linearly to fields of ±1 MV/cm in r²SCAN+rVV10, so its linear values may hold only for much smaller ones."]}, "run_times": ["one phase's search with PET-MAD, and its r²SCAN+rVV10 relaxations in our DFT code, 3 runs (95 atoms): 402 to 1,576 s each on 4 vCPUs (AMD EPYC).", "one phase's search with PET-MAD, and its r²SCAN+rVV10 relaxations in our DFT code, 3 runs (95 atoms): 606 to 2,092 s each on 8 vCPUs (AMD EPYC).", "one phase's r²SCAN+rVV10 relaxations in our DFT code as a clamped film, with starts and steps from PET-MAD, 3 runs (95 atoms): 134 to 439 s each on 8 vCPUs (AMD EPYC).", "r²SCAN+rVV10 relaxations and responses to fields and strains, for 3 phases, in our DFT code (95 atoms): 3,376 s on 16 vCPUs (AMD EPYC 9R45).", "the phases relaxed again in r²SCAN, in our DFT code, with steps from PET-MAD (95 atoms): 326 s on 8 vCPUs (AMD EPYC).", "r²SCAN relaxations and responses to fields and strains, for 2 phases, in our DFT code (95 atoms): 2,817 s on 16 vCPUs (Intel Xeon Platinum 8488C).", "the phases relaxed again in PBEsol, in our DFT code, with steps from PET-MAD (95 atoms): 306 s on 8 vCPUs (AMD EPYC).", "PBEsol relaxations and responses to fields and strains, for 2 phases, in our DFT code (95 atoms): 1,791 s on 16 vCPUs (Intel Xeon).", "the phases relaxed again in LDA, in our DFT code, with steps from PET-MAD (95 atoms): 322 s on 8 vCPUs (AMD EPYC).", "LDA relaxations and responses to fields and strains, for 2 phases, in our DFT code (95 atoms): 1,679 s on 16 vCPUs (Intel Xeon 6975P-C).", "HSE06 single points in our DFT code, with a search for lower electronic states (95 atoms): 2,256 s on 16 vCPUs (Intel Xeon Platinum 8488C)."]}